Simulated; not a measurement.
{"formula": "RbEuS2", "space_group": "R-3m", "property": "magnetic ordering temperature, exchange couplings and magnons", "method": {"name": "r²SCAN+U (U = 5.4 eV on Eu) linear response, with a classical Monte Carlo", "program": "The DFT code and UppASD 6.0.2", "known_error": "Our tests had too few crystals with such spins to give its error."}, "notes": ["These values belong to the calculated collinear order, which may well not be the real one, and another order would have others.", "The spins are turned slightly, with all the electrons free to relax, and the energy is mapped on E = −Σ J e·e over pairs of unit vectors, so a positive J favours parallel spins.", "The response is on a k-mesh of 256 points, with 52 empty bands and a smearing of 0.05 eV.", "The Curie–Weiss temperature is much rougher than an ordering temperature, and can have the wrong sign where couplings compete.", "The remaining notes are on the crystal's structure and ground state.", "r²SCAN can make the volume of a compound of divalent Eu 5% too small. It also binds trivalent Eu too weakly, by about 0.6 eV for each Eu atom beyond its usual error, in our test against measurement."], "caution": "Some of these results are doubtful; see the notes after them.", "values": {"curie_temperature_K": null}, "structure": {"cell": {"a": 4.186, "c": 22.537}, "sites": [["Rb", "3a", 0, 0, 0], ["Eu", "3b", 0, 0, 0.5], ["S", "6c", 0, 0, 0.2315]], "relaxed_in": "r²SCAN+rVV10", "starting_structure": "a measured one from the Crystallography Open Database"}, "ground_state": {"method": "r²SCAN+rVV10", "program": "dft", "energy_above_hull_meV_per_atom": 28, "magnetic_order": "ferromagnetic", "kind_of_order_is_decided_in_this_method": false}, "notes_on_the_results": {"notes": ["None of the figures below is given as a value, since its Eu has the moment of the trivalent ion, whose real orbital moment cancels its spin, so that the real crystal may lack the model's spins on Eu.", "In this calculation it is an insulator. That is judged on a k-mesh, between whose points so narrow a gap may close. Its spins are Eu 5.99 μB, with what they induce around them. The moment on S (0.10 μB) counts as induced, and not as a spin.", "The chief couplings in meV, each with the first atom's number of such neighbours: Eu–Eu +0.37 (6 at 4.19 Å), −0.03 (6 at 7.25 Å), −0.06 (6 at 8.37 Å).", "All of one atom's couplings add up to: Eu +1.61 meV. The model fades them out between 7 and 14 Å, and each sum is of the faded ones, though the chief couplings are given whole.", "Cooled in UppASD, the model ends in another collinear order, 0.10 meV per spin below this order. That gain is 11.4% of the cooled state's energy. In that state the Eu–Eu pairs at 8.93 Å that are parallel in this order have a mean cosine of −1.00, and the Eu–Eu pairs at 9.86 Å that are parallel in this order have a mean cosine of −1.00.", "In a classical Monte Carlo (UppASD) the cooled state orders at 3.5 K, against 7.0 K in mean field. That state isn't the collinear order that was calculated. The Curie–Weiss temperature is +6.2 K.", "In our tests this response put near neighbours' couplings up to about 4 meV too far in favour of the order that it started from. With couplings as weak as these, that can decide whether the order is stable, and raise its temperature and its magnons' energies and speeds.", "The remaining notes are on the crystal's structure and ground state.", "Its Eu has a moment of about 6 μB, which marks it as trivalent, or nearly so. The real trivalent ion has no moment in its ground state, since its orbital moment, which is left out here, cancels its spin. r²SCAN+rVV10 also puts its one empty majority-spin 4f level at or just above the Fermi level, which closes any real gap or makes it far too narrow.", "The magnetic order is undecided, since the lowest states are too close to rank with confidence.", "r²SCAN puts europium's filled 4f states too high, which often closes a gap, and then makes its magnetic order unreliable. In that functional the crystal's electrons nearly fill whole bands, so the real one may well be a semiconductor.", "r²SCAN+rVV10 can choose the wrong magnetic order in a metal."]}, "run_times": {"this_property": ["r²SCAN+U single point (4 atoms, 196 k-points, spin-polarised, light settings): 10 s on 4 vCPUs (AMD EPYC).", "r²SCAN+U single point with exchange couplings (4 atoms, 256 k-points, spin-polarised): 60 s on 16 vCPUs (AMD EPYC).", "UppASD, classical Heisenberg Monte Carlo temperature scan with the model's ground state (1 spin and 45 couplings per cell, supercells of some thousands of spins): 35 s on 16 vCPUs (AMD EPYC).", "Together these used 26 vCPU-minutes."]}}